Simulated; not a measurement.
{"formula": "Zr8C2O", "space_group": "C2/m", "property": "electric field gradients and quadrupole couplings", "method": {"name": "r²SCAN", "program": "dft", "known_error": "In our tests on 74 crystals, 83 quadrupole couplings of various elements lay typically 10% from the measured ones, and within 25% four times in five, though small ones can be far off."}, "notes": ["The gradients are for atoms at rest. Vzz is the tensor's principal value of largest size. A coupling is the size of eQVzz/h, for the isotope's tabulated quadrupole moment Q (Stone, IAEA, INDC(NDS)-0833, 2021). A site's number counts its element's sites in the structure's order."], "caution": "Some of these results are doubtful; see the notes after them.", "structure": {"cell": {"a": 10.444, "b": 7.742, "c": 4.939, "beta": 90.83}, "sites": [["Zr", "4i", 0.1753, 0, 0.7391], ["Zr", "4i", 0.3918, 0, 0.2471], ["Zr", "8j", 0.1038, 0.2113, 0.2408], ["C", "4i", 0.3864, 0, 0.7444], ["O", "2a", 0, 0, 0]], "relaxed_in": "r²SCAN", "starting_structure": "a calculated one from the Alexandria database"}, "values": {"sites": {"Zr1": {"Vzz_1e21_V_per_m2": -14.9, "asymmetry": 0.13, "isotope": "91Zr", "quadrupole_coupling_size_MHz": 63.4, "highest_NQR_line_MHz": 19.0}, "Zr2": {"Vzz_1e21_V_per_m2": 8.8, "asymmetry": 0.26, "isotope": "91Zr", "quadrupole_coupling_size_MHz": 37.5, "highest_NQR_line_MHz": 11.1}, "Zr3": {"Vzz_1e21_V_per_m2": -11.7, "asymmetry": 0.22, "isotope": "91Zr", "quadrupole_coupling_size_MHz": 49.7, "highest_NQR_line_MHz": 14.8}, "C": {"Vzz_1e21_V_per_m2": 1.48, "asymmetry": 0.22}, "O": {"Vzz_1e21_V_per_m2": -1.6, "asymmetry": 0.14, "Vzz_axis": "along c", "isotope": "17O", "quadrupole_coupling_size_MHz": 0.988, "highest_NQR_line_MHz": 0.295}}}, "ground_state": {"method": "r²SCAN", "program": "dft", "energy_above_hull_meV_per_atom": 62, "magnetic_order": "none"}, "notes_on_the_results": {"notes": ["By Löwdin's projections, O's p orbital along the axis of Vzz holds 1.67 electrons, and the two across it 1.64 each on average. These counts move charge from anions to cations, so they compare only between sites with like neighbours, and to about 0.03 electron. In our tests an imbalance of under 0.2 electron followed the gradient poorly.", "At Zr1, Zr2, Zr3 and C, a coarser mesh of k-points may change the gradient by up to a quarter, or by 0.04 × 10²¹ V/m² where it is small."]}, "run_times": {"this_property": ["r²SCAN single point with electric field gradients, 2 runs (11 atoms): 11 s (480 k-points) and 18 s (924 k-points) on 16 vCPUs (AMD EPYC).", "r²SCAN single point (11 atoms, 480 k-points): 14 s on 16 vCPUs (AMD EPYC).", "Together these used 11 vCPU-minutes."]}}